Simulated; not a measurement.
{"formula": "SrMg14NiO16", "space_group": "Pmmm", "property": "relaxed structure and formation energy", "method": {"name": "r²SCAN+U (U = 2.4 eV on Ni)", "program": "dft", "known_error": "On oxides and halides with a U in our tests, it missed measured formation enthalpies by 0.03 eV per atom and volumes by 1% on average. Its competing phases and elements may have used any of our builds. Put on one zero, their energies agreed within 0.13 meV per atom in nine of ten, but about one magnetic run in fifty ended in another state."}, "notes": ["A learned potential took the relaxation's first steps, and DFT finished it. No distortion of lower symmetry was looked for, except any that an order of spins or orbitals brings, so the crystal may be unstable against one.", "The hull is built from a list of measured and predicted phases of these elements, in the same method. Most of those were relaxed by a learned potential and then loosely by DFT, which in a few left the potential's cell as it was.", "The energies of the metals with a U, and of O₂, F₂ and Cl₂, each have a shift that is fitted to measured formation enthalpies.", "A label such as Mg1 counts that element's sites, in the structure's order.", "The formation energy is relative to fcc Sr (ferromagnetic in r²SCAN, unlike the real metal; the moments lower that metal by about 8 meV per Sr atom), hcp Mg, Ni's fitted energy and O₂'s fitted energy.", "In our tests on oxides of divalent Mn or Ni, the gap in r²SCAN with a U was mostly too narrow, by up to 1.8 eV.", "r²SCAN+U can choose the wrong magnetic order, or give one to a crystal that really has none."], "values": {"formation_energy_eV_per_atom": -2.839, "energy_above_hull_meV_per_atom": 98, "band_gap_eV": 3.53, "density_g_per_cm3": 3.89, "volume_Å3_per_atom": 9.9, "magnetic_order": "antiferromagnetic", "kind_of_order_is_decided_in_this_method": true, "net_moment_μB_per_formula_unit": 0.0, "dimensions_of_bonding": 3, "is_polar": false, "nearest_neighbours_Å": {"Mg–O": 1.95, "Ni–O": 1.96, "Sr–O": 2.17}, "neighbours": {"Sr": "6 O (2 at 2.17, 2 at 2.31 and 2 at 2.33 Å) [SrO₆ octahedron]", "Mg1 and Mg2": "6 O at 1.95 to 2.17 Å [MgO₆ octahedron, uneven bonds]", "Mg3, Mg4, Mg5, Mg6 and Mg7": "6 O at 2.05 to 2.22 Å [MgO₆ octahedron, angles 86 to 97°]", "Ni": "6 O (2 at 1.96, 2 at 2.17 and 2 at 2.19 Å) [NiO₆ octahedron, uneven bonds]", "O1": "2 Sr at 2.17 Å and 4 Mg at 2.22 Å", "O2, O4, O6 and O9": "6 Mg at 2.06 to 2.17 Å", "O3": "4 Mg (2 at 2.05 and 2 at 2.14 Å) and 2 Ni at 2.17 Å", "O5": "1 Ni at 1.96 Å, 4 Mg (2 at 2.17 and 2 at 2.19 Å) and 1 Sr at 2.31 Å", "O7": "5 Mg (1 at 1.95, 2 at 2.17 and 2 at 2.19 Å) and 1 Sr at 2.33 Å", "O8": "5 Mg (2 at 2.08, 1 at 2.09 and 2 at 2.17 Å) and 1 Ni at 2.19 Å"}, "shortest_distances_of_other_pairs_Å": {"Mg–Mg": 2.95, "Mg–Ni": 2.98, "Sr–Mg": 3.09}, "lowest_mixture_of_other_formulas": [{"formula": "MgO", "space_group": "Fm-3m", "share_of_atoms": 0.688, "formation_energy_eV_per_atom": -3.047, "structure_is_from": "the Materials Project"}, {"formula": "Mg3NiO4", "space_group": "Pm-3m", "share_of_atoms": 0.25, "formation_energy_eV_per_atom": -2.607, "structure_is_from": "the Materials Project"}, {"formula": "SrO", "space_group": "Fm-3m", "share_of_atoms": 0.062, "formation_energy_eV_per_atom": -3.05, "structure_is_from": "the Materials Project"}], "energy_above_that_mixture_meV_per_atom": 98}, "structure": {"cell": {"a": 4.338, "b": 8.54, "c": 8.552}, "sites": [["Sr", "1a", 0, 0, 0], ["Mg", "1c", 0, 0, 0.5], ["Mg", "1g", 0, 0.5, 0.5], ["Mg", "2o", 0.5, 0.2604, 0], ["Mg", "2p", 0.5, 0.2517, 0.5], ["Mg", "2s", 0.5, 0, 0.2595], ["Mg", "2t", 0.5, 0.5, 0.2499], ["Mg", "4u", 0, 0.2561, 0.2553], ["Ni", "1e", 0, 0.5, 0], ["O", "1b", 0.5, 0, 0], ["O", "1d", 0.5, 0, 0.5], ["O", "1f", 0.5, 0.5, 0], ["O", "1h", 0.5, 0.5, 0.5], ["O", "2m", 0, 0.2709, 0], ["O", "2n", 0, 0.2547, 0.5], ["O", "2q", 0, 0, 0.2719], ["O", "2r", 0, 0.5, 0.2557], ["O", "4v", 0.5, 0.2505, 0.2497]], "relaxed_in": "r²SCAN+U (U = 2.4 eV on Ni)", "before_relaxation": {"source": "a calculated one from the Materials Project", "space_group": "Pmmm", "cell": {"a": 4.394, "b": 8.637, "c": 8.652}, "sites": [["Sr", "1a", 0, 0, 0], ["Mg", "1c", 0, 0, 0.5], ["Mg", "1g", 0, 0.5, 0.5], ["Mg", "2o", 0.5, 0.26, 0], ["Mg", "2p", 0.5, 0.2515, 0.5], ["Mg", "2s", 0.5, 0, 0.2595], ["Mg", "2t", 0.5, 0.5, 0.25], ["Mg", "4u", 0, 0.2561, 0.2556], ["Ni", "1e", 0, 0.5, 0], ["O", "1b", 0.5, 0, 0], ["O", "1d", 0.5, 0, 0.5], ["O", "1f", 0.5, 0.5, 0], ["O", "1h", 0.5, 0.5, 0.5], ["O", "2m", 0, 0.2711, 0], ["O", "2n", 0, 0.2544, 0.5], ["O", "2q", 0, 0, 0.2715], ["O", "2r", 0, 0.5, 0.2559], ["O", "4v", 0.5, 0.2504, 0.2495]]}}, "notes_on_the_results": {"notes": ["Through its 6 O, Sr shares edges with 12 Mg, and corners with 2 Sr (Sr–O–Sr 180°), 2 Mg and 2 Ni. Through its 6 O, each Mg shares edges with 0 to 2 Sr, 8 to 12 Mg and 0 to 2 Ni, and corners with 0 to 2 Sr, 4 to 6 Mg (Mg–O–Mg 173 to 180°) and 0 to 2 Ni. Through its 6 O, Ni shares edges with 12 Mg, and corners with 2 Sr, 2 Mg and 2 Ni (Ni–O–Ni 180°).", "Another structure of this formula, one from the Materials Project in space group P4/mmm, lies 1 meV per atom above the crystal, which counts as a tie, and has nearly the same volume.", "Occupations of the d shells' natural orbitals, out of 1 for each spin, with U = 2.4 eV on Ni: Ni, majority 1.00 × 4, 0.99 and minority 1.00 × 3, 0.19, 0.13.", "Whether the band gap is direct is left open, since the calculated cell, of 64 atoms, is nearly 32 copies of a smaller one, whose bands it folds together."]}, "run_times": {"relaxation_and_ground_state": ["The learned potential PET-OMat, first guess at the structure, which DFT may not use (32 atoms): 7 s on 4 vCPUs (AMD EPYC).", "r²SCAN+U single point, 3 runs (32 atoms, 32 k-points): from 11 s (light settings) to 24 s (spin-polarised, light settings) on 4 vCPUs (AMD EPYC), summing to 59 s.", "r²SCAN+U single point, 10 runs (spin-polarised): from 10 s (32 atoms, 54 k-points, light settings) to 34 s (64 atoms, 81 k-points) on 16 vCPUs (AMD EPYC), summing to 2.6 min.", "r²SCAN+U relaxation (32 atoms, 32 k-points, spin-polarised, 5 steps): 15 s on 16 vCPUs (AMD EPYC).", "r²SCAN+U single point with band energies, 2 runs (64 atoms, 81 k-points, spin-polarised): 62 s (bands at 23 k-points) and 68 s (bands at 34 k-points) on 16 vCPUs (AMD EPYC).", "Together these used 85 vCPU-minutes."]}}